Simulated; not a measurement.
{"formula": "Mn5C2", "space_group": "C2/c", "property": "a calculation that gave no result", "of": {"calculation": "the phonons' Boltzmann equation", "settings": {"functional": "r2SCAN", "temperature": 300, "grain": 100}}, "method": {"name": "the phonons' Boltzmann equation, for the crystal as relaxed in r²SCAN", "program": "dft"}, "notes": ["The remaining notes are on the crystal's structure and ground state.", "r²SCAN can give a metal moments that are too large, or that the real one lacks, and can choose the wrong order.", "r²SCAN's large moments on Mn made several metals' volumes over 5% too large in our tests."], "caution": "The crystal's structure or ground state is in some doubt; see the notes after the results.", "structure": {"cell": {"a": 11.878, "b": 4.714, "c": 5.213, "beta": 97.23}, "sites": [["Mn", "4e", 0, 0.0834, 0.25], ["Mn", "8f", 0.1017, 0.4117, 0.9188], ["Mn", "8f", 0.2082, 0.0835, 0.3123], ["C", "8f", 0.104, 0.186, 0.5817]], "relaxed_in": "r²SCAN", "starting_structure": "a measured one from the Crystallography Open Database"}, "ground_state": {"method": "r²SCAN", "program": "dft", "energy_above_hull_meV_per_atom": 79, "magnetic_order": "ferrimagnetic"}, "notes_on_the_results": {"notes": ["The conductivity isn't settled, since in 1 of the first 2 pairs of displaced supercells the electrons settled with other magnetic moments than the crystal's at rest. The supercells have other k-points and another smearing than the ground state, which can change a metal's moments too.", "The remaining notes are on the crystal's structure and ground state.", "Its volume ends 7% larger than in the measured structure from which it began, which is beyond the usual error."]}, "run_times": {"this_calculation": ["Drawing of randomly displaced supercells: 1 s on 4 vCPUs (AMD EPYC).", "r²SCAN single point, 4 runs (spin-polarised): from 62 s (42 atoms, 48 k-points) to 2.3 min (70 atoms, 36 k-points) on 16 vCPUs (AMD EPYC), summing to 6.6 min.", "Together these used 1.8 vCPU-hours."]}}